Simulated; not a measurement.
{"formula": "BaLa2CoO5", "space_group": "Immm", "property": "altermagnetism and spin splitting", "method": {"name": "r²SCAN+U (U = 2.3 eV on Co)", "program": "dft", "known_error": "Its classing of a given order agreed with a second analysis for all 137 antiferromagnets in our tests, so it is as sure as the calculated order and structure."}, "notes": ["The remaining notes are on the crystal's structure and ground state.", "In our tests on oxides, the gap in r²SCAN with a U missed measured ones by 0.5 eV on average, and was about as often too wide as too narrow.", "r²SCAN+U can choose the wrong magnetic order, or give one to a crystal that really has none."], "structure": {"cell": {"a": 3.866, "b": 6.063, "c": 11.983}, "sites": [["Ba", "2a", 0, 0, 0], ["La", "4j", 0.5, 0, 0.2974], ["Co", "2c", 0.5, 0.5, 0], ["O", "2d", 0.5, 0, 0.5], ["O", "8l", 0, 0.2436, 0.3568]], "relaxed_in": "r²SCAN+U (U = 2.3 eV on Co)", "starting_structure": "a calculated one from the Open Quantum Materials Database"}, "values": {"is_altermagnet": false, "largest_spin_moment_within_a_sphere_μB": 2.49}, "ground_state": {"method": "r²SCAN+U", "program": "dft", "energy_above_hull_meV_per_atom": 18, "magnetic_order": "antiferromagnetic"}, "notes_on_the_results": {"notes": ["In the calculated order, spins are opposed in all of the Co–Co pairs at 3.87 Å. The real crystal's pattern can be another.", "It isn't an altermagnet, since a translation takes one spin's atoms to the other's, which makes the two spins' bands the same at every k-point. None of the orders that were searched is one.", "The remaining notes are on the crystal's structure and ground state.", "The crystal lies 18 meV per atom above another structure of this formula, one from our own calculations in space group I4/mcm."]}}